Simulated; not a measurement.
{"formula": "Ra2CeAg5S6", "space_group": "C2/m", "property": "relaxed structure and formation energy", "method": {"name": "r²SCAN", "program": "dft", "known_error": "On compounds other than oxides and halides in our tests, it missed measured formation enthalpies by 0.06 eV per atom and volumes by 1.6% on average."}, "notes": ["A learned potential took the relaxation's first steps, and DFT finished it. No distortion of lower symmetry was looked for, except any that an order of spins or orbitals brings, so the crystal may be unstable against one.", "The values with spin–orbit coupling rest on a further run, with no atom moved and the spins started along c. All the others leave it out.", "The hull is built from a list of measured and predicted phases of these elements, in the same method. Most of those were relaxed by a learned potential and then loosely by DFT, which in a few left the potential's cell as it was.", "In our tests the cohesive energies of 22 transition metals missed by 0.4 eV per atom on average, and a compound carries its elements' errors in proportion.", "A label such as Ag1 counts that element's sites, in the structure's order.", "Our list of phases has no other structure of this formula, so none was compared.", "Nearly all the compounds of Ra from which the hull is built are copies of like elements' compounds, so a missing competing phase is likelier than usual.", "r²SCAN leaves the 4f electron of trivalent Ce at the Fermi level, which can make an insulator a metal. A partly filled 4f shell has several states in r²SCAN, and a calculation can end in one that is up to 0.1 eV per atom above the lowest.", "Radium has no stable isotope, so this crystal is radioactive.", "Its gap is called direct or indirect in the zone of the magnetic cell, which is twice as large as the crystal's primitive cell and folds its bands.", "r²SCAN can choose the wrong magnetic order, or give one to a crystal that really has none.", "The moment on Ce is the spin alone, without the orbital moment, which opposes the spin and is usually larger."], "caution": "Some of these results are doubtful; see the notes after them.", "structure": {"cell": {"a": 14.181, "b": 4.32, "c": 11.234, "beta": 93.86}, "sites": [["Ag", "2a", 0, 0, 0], ["Ag", "4i", 0.0227, 0, 0.2532], ["Ag", "4i", 0.3621, 0, 0.0375], ["Ra", "4i", 0.2496, 0, 0.7125], ["Ce", "2d", 0, 0.5, 0.5], ["S", "4i", 0.1285, 0, 0.4496], ["S", "4i", 0.1582, 0, 0.0917], ["S", "4i", 0.4208, 0, 0.2582]], "relaxed_in": "r²SCAN", "before_relaxation": {"source": "a guess, made by putting other elements into another crystal's structure, with its cell estimated from like compounds, by learned potentials and a fit to DFT's volumes", "space_group": "C2/m", "cell": {"a": 14.181, "b": 4.29, "c": 11.336, "beta": 94.85}, "sites": [["Ag", "2a", 0, 0, 0], ["Ag", "4i", 0.0187, 0, 0.2542], ["Ag", "4i", 0.3535, 0, 0.0375], ["Ra", "4i", 0.2512, 0, 0.7064], ["Ce", "2d", 0, 0.5, 0.5], ["S", "4i", 0.1301, 0, 0.4492], ["S", "4i", 0.1576, 0, 0.1001], ["S", "4i", 0.4128, 0, 0.2594]]}}, "values": {"formation_energy_eV_per_atom": -1.215, "energy_above_hull_meV_per_atom": 0, "cohesive_energy_eV_per_atom": 4.0, "band_gap_eV": 0.92, "gap_is_direct": true, "least_direct_gap_eV": 0.92, "density_g_per_cm3": 6.4, "volume_Å3_per_atom": 24.52, "magnetic_order": "antiferromagnetic", "kind_of_order_is_decided_in_this_method": false, "net_moment_μB_per_formula_unit": 0.0, "formation_energy_with_spin_orbit_eV_per_atom": -1.213, "band_gap_with_spin_orbit_eV": 0.89, "dimensions_of_bonding": 3, "is_polar": false, "nearest_neighbours_Å": {"Ag–S": 2.4, "Ce–S": 2.87, "Ra–S": 3.27}, "neighbours": {"Ag1": "2 S at 2.40 Å (180° apart) and 6 Ag (2 at 2.84 and 4 at 2.96 Å)", "Ag2": "4 S (1 at 2.58, 2 at 2.60 and 1 at 2.73 Å), 1 Ag at 2.84 Å and 2 Ce at 3.55 Å [AgS₄ tetrahedron, angles 100 to 116°]", "Ag3": "4 S (1 at 2.56, 2 at 2.61 and 1 at 3.00 Å) and 2 Ag at 2.96 Å [AgS₄, with angles of 92, 93, 112 and 124°]", "Ra": "7 S at 3.27 to 3.38 Å", "Ce": "6 S (2 at 2.87 and 4 at 2.91 Å) and 4 Ag at 3.55 Å [CeS₆ octahedron, angles 84 to 96°]", "S1": "1 Ag at 2.58 Å, 2 Ce at 2.91 Å and 3 Ra (1 at 3.32 and 2 at 3.38 Å)", "S2": "5 Ag at 2.40 to 3.00 Å and 2 Ra at 3.29 Å", "S3": "3 Ag (1 at 2.56 and 2 at 2.60 Å), 1 Ce at 2.87 Å and 2 Ra at 3.27 Å"}, "shortest_distances_of_other_pairs_Å": {"Ag–Ra": 3.88}, "lowest_mixture_of_other_formulas": [{"formula": "RaCeS3", "space_group": "Pnma", "share_of_atoms": 0.357, "formation_energy_eV_per_atom": -2.202, "structure_is_by_analogy": true}, {"formula": "RaAg8S5", "space_group": "P2_1/m", "share_of_atoms": 0.333, "formation_energy_eV_per_atom": -0.46, "structure_is_by_analogy": true}, {"formula": "RaAg2S2", "space_group": "I4_1/amd", "share_of_atoms": 0.238, "formation_energy_eV_per_atom": -1.015, "structure_is_by_analogy": true}, {"formula": "Ag", "share_of_atoms": 0.071}], "energy_above_that_mixture_meV_per_atom": -34}, "notes_on_the_results": {"notes": ["The lowest orders that were compared lie within 1 meV per magnetic atom of each other, so in this method the crystal would order only below about 10 K, if at all, unless other pairs of spins couple more strongly.", "Through its 2 S, Ag1 shares corners with 8 Ag (Ag–S–Ag 67 to 143°) and 4 Ra. Through its 4 S, Ag2 shares edges with 3 Ra and 2 Ce, and corners with 8 Ag (Ag–S–Ag 67 to 150°) and 3 Ra. Through its 4 S, Ag3 shares edges with 2 Ag and 3 Ra, and corners with 10 Ag (Ag–S–Ag 72 to 150°), 2 Ra and 1 Ce. Through its 7 S, Ra shares faces with 2 Ra, edges with 6 Ag, 2 Ra and 3 Ce, and corners with 7 Ag and 2 Ce. Through its 6 S, Ce shares edges with 4 Ag, 6 Ra and 2 Ce, and corners with 2 Ag and 4 Ra.", "The formation energy is relative to fcc Ag, bcc Ra, fcc Ce and orthorhombic S₈.", "The relaxed crystal is itself among the listed phases, one built by analogy with a form of Ba₂LaAg₅S₆.", "The magnetic order is undecided, since the lowest states are too close to rank with confidence.", "Beside the open 4f shell of trivalent Ce, the gap in r²SCAN usually opens at the 4f levels, and one of this size was typically a third of HSE06's in our tests."]}, "run_times": {"relaxation_and_ground_state": ["The learned potential PET-MAD, first guess at the structure, which DFT may not use (14 atoms): 11 s on 4 vCPUs (Intel Xeon).", "r²SCAN single point, 4 runs (14 atoms): from 68 s (40 k-points, light settings) to 2.2 min (36 k-points, spin-polarised) on 4 vCPUs (Intel Xeon), summing to 6.7 min.", "r²SCAN single point, 9 runs (spin-polarised): from 24 s (28 atoms, 20 k-points, light settings) to 2.2 min (28 atoms, 72 k-points) on 16 vCPUs, summing to 9.7 min.", "r²SCAN relaxation (14 atoms, 60 k-points, spin-polarised, 7 steps): 2.7 min on 16 vCPUs (Intel Xeon).", "r²SCAN single point with band energies, 3 runs (28 atoms, spin-polarised): from 2.1 min (18 k-points, bands at 12 k-points) to 17 min (72 k-points, bands at 139 k-points) on 16 vCPUs (Intel Xeon), summing to 25 min.", "r²SCAN+SOC single point with band energies (28 atoms, 18 k-points, bands at 12 k-points): 15 min on 16 vCPUs (Intel Xeon).", "Together these used 15 vCPU-hours."]}}